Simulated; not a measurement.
{"formula": "LaNiSb2", "space_group": "P4/nmm", "property": "electron–phonon coupling and superconductivity", "method": {"name": "An attempt at harmonic phonons and their coupling to the electrons by linear response in PBEsol, with spin–orbit coupling", "program": "dft", "known_error": "In our tests on 11 heavy superconductors it gave 0.4 to 3.4 times the measured transition temperatures, and typically 0.8 times."}, "notes": ["The second relaxation has no spin–orbit coupling.", "It's in PBEsol since we don't run r²SCAN's linear response with spin–orbit coupling."], "structure": {"origin_choice": 2, "cell": {"a": 4.421, "c": 10.089}, "sites": [["La", "2c", 0.25, 0.25, 0.2426], ["Ni", "2a", 0.75, 0.25, 0], ["Sb", "2b", 0.75, 0.25, 0.5], ["Sb", "2c", 0.25, 0.25, 0.8765]], "relaxed_in": "r²SCAN", "starting_structure": "a calculated one from the Materials Project"}, "values": {"electron_phonon_coupling_lambda": null, "superconducting_temperature_K": null}, "ground_state": {"method": "r²SCAN", "program": "dft", "energy_above_hull_meV_per_atom": 43, "magnetic_order": "none"}, "notes_on_the_results": {"notes": ["No value is given. In PBEsol it has an imaginary harmonic phonon, of 5.3i meV at Γ. The crystal may distort, or be held by its atoms' own motion, or the functional may be wrong. Over the two modes of that frequency, Ni has 67% of the atoms' mean square displacement and Sb 30%. That displacement is 100% in the plane of a and b. Of the mean square motion between Ni and its nearest neighbours (Sb), 3% is along the bonds and the rest across them. For the linear response, the crystal was first relaxed again in PBEsol, where its volume is 4.2% smaller."]}, "run_times": {"this_property": ["PBEsol single point, 2 runs (8 atoms): 5 s (75 k-points) and 12 s (486 k-points) on 4 vCPUs (AMD EPYC).", "PBEsol relaxation (8 atoms, 196 k-points, 6 steps): 14 s on 4 vCPUs (AMD EPYC).", "PBEsol+SOC DFPT electron–phonon coupling with its ground state, Boltzmann resistivity and Eliashberg equations, stopped early after an imaginary phonon (8 atoms, 216 k-points, 8-point q-mesh): 7.8 min on 60 vCPUs (Intel Xeon).", "Together these used 7.9 vCPU-hours."]}}